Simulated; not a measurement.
{"formula": "Y2Si2O7", "space_group": "P2_1/m", "property": "electronic permittivity and Born charges", "method": {"name": "HSE06 perturbation theory, with the ions held, on the structure from r²SCAN", "program": "dft", "known_error": "In our tests of HSE06 on 19 crystals without moments, the electronic permittivity was typically 2% from the measured one, and at worst 35% too low."}, "notes": ["The indices and the reflectance, at normal incidence, hold well below the gap and above the vibrations, and the polarisability is by Clausius and Mossotti's relation. A single permittivity is a mean over directions, and the single index and the reflectance follow from the mean electronic permittivity. The principal indices are listed lowest first, and the birefringence is their spread.", "Tensors have x along a and y in the plane of a and b, and a Born tensor is that of the atom at its site's listed position, with a row for each direction of the field. An element's sites are numbered in the structure's order.", "The structure's stability wasn't tested in HSE06.", "The remaining notes are on the crystal's structure and ground state.", "A real form can lie above another if it is made at high pressure or temperature. DFT can also misrank two forms, as r²SCAN puts rutile above anatase, and hcp Co above bcc.", "The gap in r²SCAN is typically 20 to 30% too narrow, by our tests."], "caution": "The crystal's structure or ground state is in some doubt; see the notes after the results.", "values": {"electronic_permittivity": 2.98, "refractive_index": 1.73, "principal_refractive_indices": [1.721, 1.725, 1.734], "birefringence": 0.013, "reflectance_below_the_gap": 0.071, "electronic_polarisability_Å3_per_formula_unit": 13.4, "electronic_permittivity_tensor": [[2.96, 0, 0], [0, 3.01, 0], [0, 0, 2.98]], "born_charges_e": [{"site": "Y", "mean": 3.78, "tensor": [[3.58, 0.22, 0.13], [-0.17, 3.85, 0.06], [0.13, -0.08, 3.91]]}, {"site": "Si1", "mean": 3.16, "tensor": [[3.2, 0, -0.27], [0, 3.19, 0], [-0.23, 0, 3.08]]}, {"site": "Si2", "mean": 3.26, "tensor": [[3.57, 0, -0.14], [0, 3.21, 0], [-0.17, 0, 3.01]]}, {"site": "O1", "mean": -2.01, "tensor": [[-2.55, 0, 0.45], [0, -2.22, 0], [0.35, 0, -1.26]]}, {"site": "O2", "mean": -1.98, "tensor": [[-2.18, 0, 0.53], [0, -2.32, 0], [0.6, 0, -1.44]]}, {"site": "O3", "mean": -2.04, "tensor": [[-1.68, 0, -0.44], [0, -1.67, 0], [-0.45, 0, -2.76]]}, {"site": "O4", "mean": -1.99, "tensor": [[-1.69, -0.35, 0.02], [-0.53, -1.94, 0.5], [0.14, 0.51, -2.34]]}, {"site": "O5", "mean": -1.98, "tensor": [[-2.07, 0.51, -0.21], [0.63, -1.99, 0.04], [-0.33, 0.17, -1.89]]}]}, "measured": ["Measured on Y2Si2O7 (phase not stated): refractive index 1.731 (at 589 nm, least principal value).", "Measured on Y2Si2O7 (phase not stated): refractive index 1.744 (at 589 nm, greatest principal value).", "Measured on Y2Si2O7 (phase not stated): refractive index 1.738 (at 589 nm, middle principal value)."], "structure": {"cell": {"a": 5.038, "b": 8.074, "c": 7.342, "beta": 108.82}, "sites": [["Y", "4f", 0.2296, 0.008, 0.2521], ["Si", "2e", 0.1532, 0.25, 0.5731], ["Si", "2e", 0.7131, 0.25, 0.1325], ["O", "2e", 0.428, 0.25, 0.1856], ["O", "2e", 0.9287, 0.25, 0.6871], ["O", "2e", 0.9897, 0.25, 0.3354], ["O", "4f", 0.2173, 0.5847, 0.9664], ["O", "4f", 0.3304, 0.0805, 0.5934]], "relaxed_in": "r²SCAN", "starting_structure": "a calculated one from the Materials Project"}, "ground_state": {"method": "r²SCAN", "program": "dft", "energy_above_hull_meV_per_atom": 6, "magnetic_order": "none"}, "notes_on_the_results": {"notes": ["The remaining notes are on the crystal's structure and ground state.", "The crystal lies 6 meV per atom above another structure of this formula, a measured one (COD 2013549) in space group C2/m."]}, "run_times": {"this_property": ["HSE06 single point (22 atoms, 12 k-points): 23 s on 16 vCPUs (AMD EPYC).", "HSE06 DFPT permittivity and Born charges with their ground state (22 atoms, 12 k-points): 4.9 min on 16 vCPUs (AMD EPYC).", "Together these used 85 vCPU-minutes."]}}